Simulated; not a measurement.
{"formula": "TlY(CO3)2", "space_group": "C2/c", "property": "effective masses", "method": {"name": "r²SCAN without spin–orbit coupling or phonons, as the bare bands' conductivity masses, averaged over each edge's carriers at 300 K", "program": "The DFT code and BoltzTraP2 26.3.1", "known_error": "Without spin–orbit coupling, masses in compounds of Tl, Pb, Bi, Po or At can be far off, and in our tests on two lead chalcogenides were about four times the measured ones or more."}, "notes": ["A carrier's mass is the harmonic mean over directions.", "The distance to the next band is the least at one k-point, among the states within 0.1 eV of the edge.", "Spin–orbit coupling on its heavy atoms can change the masses markedly.", "Coordinates of k are in the reciprocal axes of the conventional cell.", "The remaining notes are on the crystal's structure and ground state.", "The gap in r²SCAN is typically 20 to 30% too narrow, by our tests.", "With spin–orbit coupling a gap in r²SCAN is usually too narrow, so it needn't be nearer the real one than the gap without."], "caution": "Some of these results are doubtful; see the notes after them.", "structure": {"cell": {"a": 8.8, "b": 9.305, "c": 7.059, "beta": 111.1}, "sites": [["Tl", "4e", 0, 0.1053, 0.25], ["Y", "4e", 0, 0.5973, 0.25], ["C", "8f", 0.2254, 0.3757, 0.2478], ["O", "8f", 0.0828, 0.3795, 0.1019], ["O", "8f", 0.1719, 0.2218, 0.7404], ["O", "8f", 0.2469, 0.023, 0.6201]], "relaxed_in": "r²SCAN", "starting_structure": "a calculated one from the Alexandria database"}, "values": {"electron_mass_mₑ": 1.8, "electron_masses_by_direction_mₑ": {"at 11° from the normal to the bc plane": 1.1, "along b": 1.7, "at 11° from c": 5.5}, "electron_density_of_states_mass_mₑ": 2.5, "effective_density_of_conduction_states_at_300_K_per_cm3": 1e+20, "conduction_bottom_at": "zone-boundary point k = (0, 1, 0)", "distance_to_the_next_conduction_band_eV": 0.1, "hole_mass_mₑ": 2.2, "hole_masses_by_direction_mₑ": {"at 10° from [101]": 1.1, "along b": 2.5, "at 3° from [10−1]": 15}, "hole_density_of_states_mass_mₑ": 3.8, "effective_density_of_valence_states_at_300_K_per_cm3": 1.9e+20, "valence_top_at": "Γ", "distance_to_the_next_valence_band_eV": 0.28}, "ground_state": {"method": "r²SCAN", "program": "dft", "energy_above_hull_meV_per_atom": 0, "magnetic_order": "none"}, "notes_on_the_results": {"notes": ["HSE06 puts the conduction bottom at zone-boundary point k = (0.5, 0.5, 0), so the electrons' masses may differ from these."]}, "run_times": {"this_property": ["r²SCAN single point with band energies, 5 runs (20 atoms, 45 k-points): from 13 s (bands at 262 k-points) to 24 s (bands at 320 k-points) on 16 vCPUs, summing to 93 s.", "r²SCAN single point with band energies, 2 runs (20 atoms, 45 k-points): 6 s (bands at 5 k-points) and 6 s (bands at 1 k-point) on 4 vCPUs (AMD EPYC).", "BoltzTraP2, band interpolation and Boltzmann transport (20 atoms, 8 bands, 595 irreducible k-points): 27 s on 4 vCPUs (AMD EPYC).", "Together these used 27 vCPU-minutes."]}}